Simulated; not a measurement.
{"formula": "CuAs2F8", "space_group": "C2/m", "property": "magnetic ordering temperature, exchange couplings and magnons", "method": {"name": "r²SCAN+U+rVV10 (U = 3 eV on Cu) fit to collinear orders' energies, with a classical Monte Carlo", "program": "The DFT code and UppASD 6.0.2", "known_error": "Our tests had too few crystals with such spins to give its error."}, "notes": ["The couplings are from the energies of collinear orders, with the relaxed crystal held. 10 runs were made, in cells of up to 22 atoms. The k-meshes have 30 to 36 points.", "The Curie–Weiss temperature is much rougher than an ordering temperature, and can have the wrong sign where couplings compete.", "With the same couplings, quantum spins S would have mean-field and Curie–Weiss temperatures (S + 1)/S times as large as these classical ones.", "With a U the couplings and magnons may still be too strong. Classical spins order too low, which can hide that in the temperature.", "The remaining notes are on the crystal's structure and ground state.", "In our tests on five chlorides and bromides, the gap in r²SCAN with a U was up to 1.5 eV too narrow. We have tested no fluoride, whose gap may be several eV too narrow.", "r²SCAN+U+rVV10 can choose the wrong magnetic order, or give one to a crystal that really has none."], "structure": {"cell": {"a": 9.403, "b": 7.559, "c": 4.745, "beta": 101.64}, "sites": [["Cu", "2a", 0, 0, 0], ["As", "4i", 0.2859, 0, 0.4841], ["F", "4i", 0.1148, 0, 0.7376], ["F", "4i", 0.3927, 0, 0.2171], ["F", "8j", 0.1667, 0.162, 0.2818]], "relaxed_in": "r²SCAN+U+rVV10 (U = 3 eV on Cu)", "starting_structure": "a calculated one from the Alexandria database"}, "values": {"neel_temperature_K": null}, "ground_state": {"method": "r²SCAN+U+rVV10", "program": "dft", "energy_above_hull_meV_per_atom": 120, "magnetic_order": "antiferromagnetic"}, "notes_on_the_results": {"notes": ["Without a U, this fit gave KCuF₃ five times its measured temperature, so with spins on Cu none of the figures below is given as a value.", "They are fitted to E = −Σ J e·e over pairs of unit vectors, so a positive J favours parallel spins. There are 5 couplings, out to 8.9 Å, which take in those of longer bonds. The fit has no separate term for one bond within that reach, at 8.24 Å, so its coupling is either missing or taken in by others. They have as many terms as there are energies, so nothing tests the fit. The spins are Cu 1.0 μB, by the orders' net moments.", "The chief couplings in meV, each with the first atom's number of such neighbours and how their spins lie: Cu–Cu −0.27 (2 at 4.75 Å, opposed), −0.03 (4 at 6.03 Å, opposed), +0.01 (4 at 7.06 Å, parallel), 0.00 (2 at 7.56 Å, parallel), 0.00 (4 at 8.93 Å, opposed).", "All of one atom's couplings add up to: Cu +0.71 meV. In such a sum each counts as positive where it favours this order. In the model, parallel spins lie 0.66 meV per spin above this order, with the structure held.", "In the model this order is stable against every small turn, so no spiral, canting or other order lies lower.", "In a classical Monte Carlo (UppASD) it orders at 1.6 K, against 2.7 K in mean field. The Curie–Weiss temperature is −2.4 K for these classical spins.", "Magnons, by UppASD's linear spin-wave theory without anisotropy: their band is 1.5 meV wide, and long waves travel at 0.88 km/s in the fastest direction and 0.38 in the slowest."]}, "run_times": {"this_property": ["r²SCAN+U+rVV10 single point, 10 runs (22 atoms, spin-polarised): from 9 s to 20 s (both of those: 36 k-points) on 16 vCPUs (Intel Xeon), summing to 2.3 min.", "UppASD, classical Heisenberg Monte Carlo temperature scan with the model's ground state and spin waves (2 spins and 16 couplings per cell, supercells of some thousands of spins): 18 s on 16 vCPUs (AMD EPYC).", "Together these used 42 vCPU-minutes."]}}